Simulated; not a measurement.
{"formula": "MoS2", "space_group": "P6_3/mmc", "property": "point defect", "of": {"defect": "Bi on S's site"}, "method": {"name": "r²SCAN+rVV10 supercell at one k-point, searched from several starting structures in PBEsol, corrected for its size, and set against HSE06's band edges, with the energies of the states that are stable or nearly so from a larger supercell of 114 atoms", "program": "VASP 6.6.1, with our DFT code for the band edges and the permittivity, and pydefect 0.10.1 for the correction", "known_error": "This sort of defect wasn't checked systematically, but donors' levels deeper than 0.1 eV were 0.4 eV from measured ones on average, and anion vacancies' 0.6 eV; formation energies were 0.5 eV off for Schottky and Frenkel pairs, nearly all in halides, and a like calculation of neutral oxygen vacancies was 0.8 eV off; those tests had no larger supercell."}, "notes": ["Charges from +3 to −1 were calculated, in a supercell of 54 atoms whose images lie 9.5 Å apart. There, at one mean-value k-point, away from Γ, VASP relaxed 18 defect structures with PBEsol, and then, with r²SCAN+rVV10, the best at each charge that the defect held. A relaxation stops, often at its first step in the second functional, once it is predicted to gain under 4 meV more in the first or 8 meV in the second, and that gain is counted. One that runs out of steps may have up to 50 meV left. The size correction (after Kumagai and Oba) uses a static permittivity of 5.8 to 14.8 by axis.", "Spin–orbit coupling is left out, and could move a level in the 6p shell of Bi by half an eV or more, though hardly one in its 6s shell."], "caution": "Some of these results are doubtful; see the notes after them.", "values": {"host_band_gap_eV": 1.47, "stable_charges": [0, -1], "transition_levels": [{"charges": "0/-1", "above_valence_band_eV": 0.33, "below_conduction_band_eV": 1.15}], "formation_energy_with_fermi_level_at_valence_band_top_eV": {"+1": 1.52, "0": 1.26, "-1": 1.59}, "formation_energy_with_fermi_level_in_mid_gap_eV": 0.85, "growth_for_these_energies": {"favours_the_defect": "most", "chemical_potentials_from_elements_at_0_K_eV": {"Bi": 0.0, "S": -1.49}, "in_equilibrium_with": ["elemental Bi", "elemental Mo"]}, "unpaired_electrons": {"0": 1, "-1": 0}, "capture_of_a_carrier": {"charge_before": 0, "captures": "electron", "zero_phonon_line_eV": 1.15, "relaxation_energy_eV": 0.07, "mean_phonon_energy_meV": null, "huang_rhys_factor": null, "classical_barrier_to_nonradiative_capture_eV": null, "emission_peak_if_radiative_eV": 1.08, "emission_width_at_300_K_eV": 0.14}}, "structure": {"cell": {"a": 3.173, "c": 12.435}, "sites": [["Mo", "2c", "1/3", "2/3", 0.25], ["S", "4f", "1/3", "2/3", 0.6249]], "relaxed_in": "r²SCAN+rVV10", "starting_structure": "a measured one from the Crystallography Open Database"}, "ground_state": {"method": "r²SCAN+rVV10", "program": "our DFT code", "energy_above_hull_meV_per_atom": 0, "magnetic_order": "none"}, "notes_on_the_results": {"notes": ["Aligned by the mean electrostatic potential, HSE06's valence-band top lies 0.28 eV below r²SCAN+rVV10's, and its conduction-band bottom 0.18 eV above r²SCAN+rVV10's, whose gap is 1.02 eV with the supercell's settings. Unless it is said below, a deep level stays put while those edges move, so its depth changes by that edge's shift.", "With r²SCAN+rVV10, VASP also relaxed the states that are stable or nearly so in a larger supercell, of 114 atoms whose images lie 13.8 Å apart, and corrected them likewise. That changed their energies by +0.05 eV at +1, +0.03 eV at 0 and −0.06 eV at −1. The results include those changes, while the structures, the relaxation that follows a capture and any other state's energy are the first cell's. Counting from the valence-band top, the first cell alone gave (0/−1) at 0.42 eV.", "No positive state was found to be stable in the gap (though the crossing (+1/0) lies only 0.26 eV inside the valence band).", "At a charge of −1, it has 3 Mo at 2.82 Å and 9 S at 3.21 to 3.25 Å, where S had 3 Mo at 2.40 Å and 6 S at 3.17 Å, and lies 0.4 Å off the site. At a charge of 0, with one unpaired electron and 63% of the atoms' spin on two Mo and one Bi, it has 3 Mo at 2.83 to 2.87 Å and 9 S at 3.21 to 3.23 Å, where S had 3 Mo at 2.40 Å and 6 S at 3.17 Å, and lies 0.5 Å off the site.", "At a charge of 0 the defect can capture an electron from the conduction-band bottom, which frees 1.15 eV. The atoms then move, by 1.1 amu^½ Å in mass-weighted distance, and give 0.07 eV to phonons, so the emission peaks at 1.08 eV. They relax too little within the cell for the phonons' energy to be told from noise, but by a classical estimate the band is 0.14 eV wide at half its height at 300 K. As it came, that energy is 25 meV, for a Huang–Rhys factor of 2.9, which is only for information. The two states' parabolas cross 4.0 eV up, which is the classical barrier to capture without light. Any error in HSE06's gap passes into these energies. With so little relaxation the barrier can't be told from noise either. In our tests in GaN, this method's emission peaks were 0.15 to 0.9 eV too low.", "These further numbers aren't settled. At a charge of 0 the search for a trapped hole found one that is bound by 0.28 eV, but only 20% of it lies on its leading atom. The distortion that traps the hole costs 0.08 eV, so that its light would peak at 1.11 eV.", "The supercell's shape and volume were held, and the strain around this Bi reaches its images, so the formation energies may be too high or too low.", "At a charge of +1, where it isn't stable, the last carriers may be the band's own, which only so small a cell holds near the defect. Only the nearest neighbours are listed, so longer bonds may be left out.", "The functionals r²SCAN+rVV10, HSE06 and DD-RSH-CAM agree that this defect can turn negative (an acceptor level), and that it is stable at a charge of 0 and −1. A level counts here however deep it is, and needn't dope the crystal. The one level that can be compared is (0/−1): r²SCAN+rVV10, HSE06 and DD-RSH-CAM put it 22%, 17% and 18% of the way up their gaps, and differ by 5% of the gap. These results aren't independent: each hybrid starts from r²SCAN+rVV10's structures and spins and tries no other charge, and r²SCAN+rVV10 takes HSE06's band edges.", "The remaining notes are on the crystal's structure and ground state.", "At its size, the gap in r²SCAN+rVV10 is typically 20 to 40% too narrow, by our tests, and can be under half the real one."]}, "run_times": {"this_property": ["Our DFT code, r²SCAN single point, 2 runs (6 atoms): 4 s (98 k-points) and 9 s (432 k-points) on 4 vCPUs (Intel Xeon).", "Our DFT code, r²SCAN single point with band energies, 4 runs (6 atoms): from 7 s (98 k-points, bands at 8 k-points) to 11 s (98 k-points, bands at 79 k-points) on 4 vCPUs (Intel Xeon), summing to 34 s.", "Our DFT code, HSE06 single point with band energies (6 atoms, 243 k-points, bands at 4 k-points): 47 s on 16 vCPUs (Intel Xeon).", "Our DFT code, r²SCAN DFPT Γ-point phonons, permittivity and Born charges with their ground state (6 atoms, 243 k-points, further k-points of its own for the field's response): 12 s on 16 vCPUs (Intel Xeon).", "pydefect, finite-size charge corrections, 27 runs: 2 to 3 s each on 4 vCPUs (AMD EPYC), summing to 63 s.", "Its runs, timed or not, include those on the perfect crystal, and any on an element, but not those behind its hull of competing phases."]}}